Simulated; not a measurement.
{"formula": "TiNiSn", "space_group": "F-43m", "property": "sound speeds, the Debye temperature, and rough estimates of the thermal conductivity", "method": {"name": "Christoffel's equation for sound, starting from the crystal as relaxed in r²SCAN+D3", "program": "dft", "run_in": "r²SCAN+D3", "by_quantity": ["Debye temperature, longitudinal speed of sound, transverse speed of sound: r²SCAN+D3, from the elastic constants"], "in_general": "The elastic constants, from strained cells in the ground state's own method, give the speeds and the Debye temperature. Cahill's model gives the conductivity of a glass, and Slack's formula a rough one for the crystal, with no scattering calculated and the anharmonicity guessed from Poisson's ratio. In our test on 51 measured crystals, with r²SCAN's elastic constants, Slack's was typically off by a factor of 2.6, either way. The ground state's own program gives the stresses. Our own scripts fit the elastic constants to them, and apply the published formulas."}, "structure": {"cell": {"a": 5.874}, "sites": [["Ti", "4a", 0, 0, 0], ["Ni", "4c", 0.25, 0.25, 0.25], ["Sn", "4b", 0.5, 0.5, 0.5]], "relaxed_in": "r²SCAN+D3", "starting_structure": "a calculated one from the Materials Project"}, "values": {"longitudinal_sound_speed_of_a_polycrystal_in_km/s": 5.8, "shear_sound_speed_of_a_polycrystal_in_km/s": 3.28, "Debye_mean_of_the_sound_speeds_in_km/s": 3.64, "highest_sound_speed_in_any_direction_in_km/s": 5.9, "lowest_sound_speed_in_any_direction_in_km/s": 3.19, "acoustic_impedance_of_a_polycrystal_in_MRayl": 42.8, "Debye_temperature_from_the_elastic_constants_in_K": 423, "least_lattice_thermal_conductivity_at_300_K_by_Cahill's_model_in_W/(m_K)": 0.92, "lattice_thermal_conductivity_at_300_K_by_Slack's_formula_in_W/(m_K)": 29.9}, "notes_on_the_results": {"notes": ["Sound, from the elastic constants by the DFT code's r²SCAN+D3: in a polycrystal 5.80 km/s lengthwise and 3.28 in shear, from a bulk modulus of 142 GPa, a shear modulus of 79.3 GPa and a density of 7.38 g/cm³. Its acoustic impedance is 42.8 MRayl.", "The three waves' speeds in km/s are 5.90, 3.19 and 3.19 along a. Over all directions they range from 3.19 to 5.90.", "Debye temperature: 423 K, from a mean speed of 3.64 km/s, which is over the single crystal's directions and weights the slowest waves most.", "Cahill's model gives 0.92 W/(m K) at 300 K for the conductivity that its lattice would have as a glass, which is roughly the least that it could have.", "Slack's formula gives 30 W/(m K) at 300 K, for 3 atoms in the primitive cell and a Grüneisen parameter of 1.57, which is only guessed from Poisson's ratio, 0.27. No scattering of phonons was calculated."]}, "run_times": {"this_calculation": ["r²SCAN+D3 relaxation in a fixed cell for the elastic constants, 2 runs (3 atoms, 1,024 k-points, 5 steps): 64 to 67 s each on 4 vCPUs (AMD EPYC)."]}}